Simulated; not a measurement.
{"molecule": "Sn(OH)(dmap)", "what": "The cross section and rate for the ionisation of (1-dimethylamino-2-propoxo)(hydroxo)tin by electrons, with its polarisability, in the gas", "formula": "C5H13NO2Sn", "ligands": {"OH": "hydroxo", "dmap": "1-dimethylamino-2-propoxo"}, "about": "Each species is calculated as one molecule in vacuum, in its lowest form found. Molecules are chosen to fill series, and some have never been made.", "series": ["The ions of M(OH)(dmap), in the gas", "The ions of Sn(OH)X, in the gas"], "method": {"structure": "The lowest form found of the neutral, a singlet, from starts that the learned potential OrbMol-v2 proposed. It was relaxed in ωB97X-D3(BJ), in PySCF.", "cross_section": "The binary-encounter-Bethe (BEB) model of Kim and Rudd (Phys. Rev. A 50, 3954), a formula with no fitted constant, on the binding and kinetic energies of Hartree–Fock orbitals from PySCF 2.15.1. Those are in def2-TZVP. The level with the largest share (90%) of the orbital that ωB97X-D3(BJ)'s ion lacks is moved to ωB97M-V's vertical ionisation energy, as is any that lies above that, and the others keep Hartree–Fock's energies, which are often too deep. The rates depend strongly on those levels, so they're rougher than the peak. It's the total over all the ions that a collision gives, but leaves out excitation followed by autoionisation. Orbitals of like energies are listed together. Atoms beyond Ne have that basis uncontracted, and SBKJC core potentials, after Huo and Kim (Chem. Phys. Lett. 319, 576). Ionisation from those cores is left out.", "on_G₀W₀'s_levels": "The same sum, on ωB97X-D3(BJ)'s orbitals in that basis, with their binding energies from PySCF's G₀W₀ (density-fitted, by analytic continuation), and with no level moved. Each estimates a band of the photoelectron spectrum, without spin–orbit coupling, though beyond about 20 eV a real band often breaks up into satellites. Levels that DFT puts deeper than 40 eV only keep DFT's energies, and are marked so. A level's make-up is Löwdin's, in the free atoms' orbitals.", "dipole_and_polarisability": "ωB97M-V without its VV10 term, in PySCF, with all electrons in x2c-TZVPPall and diffuse functions. The polarisability is the electronic part alone, from the dipole in small static fields."}, "checks_against_measurements": ["On 13 measured peak cross sections of main-group molecules (etchants, CO2 and halides of Si, Ga, Ge and Sn), BEB on Hartree–Fock's levels is off by a mean of 1.54 Å² (20.6%), and it misses the limits that were set beforehand (20% in values, 50% in their differences, and 85% of those with the right sign). Its mean signed error is -9.8%, and its largest is 3.71 Å². Its differences between related molecules are 38% off, and 10 of the 11 that are clearly not zero have the right sign. On those 13, BEB on G₀W₀'s levels is off by 22.7%, and misses the limits too. On 7 more (alcohols, oxides of nitrogen and C2H2), which are too few to judge, the two are off by 12.5% and 20.6%, or 16.1% and 19.5% with a rough value for SiMe4.", "The rates, and the cross sections away from the peak, aren't checked.", "On 240 measured photoelectron bands up to 20 eV, of 50 small closed-shell molecules with no metal (matched in order), G₀W₀ is off by a mean of 0.24 eV (1.6%) and at most 1.0 eV, which passes the limit of 3% that was set beforehand. On 58 measured first bands of closed shells, many with heavy atoms, G₀W₀ is off by a mean of 0.15 eV (1.3%) and at most 0.5 eV, which passes the limit of 3% that was set beforehand. Radicals' aren't checked.", "On 16 measured polarisabilities (of hydrides, halides, three metallocenes and OsO4), ωB97M-V is off by a mean of 0.31 Å³ (3.6%), which passes the limit of 6% that was set beforehand, as do its trends. It had no case like this one, so this counts as unchecked."], "vertical_ionisation_energy_eV": {"ωB97M-V": 8.29, "PBE0-D3(BJ)": 8.05, "r²SCAN-D4": 7.92, "B2GP-PLYP-D3(BJ)": 8.26}, "Hartree–Fock_orbitals_[binding_eV,kinetic_eV,electrons]": [[8.7, 24.6, 2, "moved to the ionisation energy"], [10.8, 52.3, 2], [11.3, 52.3, 2], [11.8, 45.8, 2], [12.3, 52.7, 2], [13.5, 40.5, 4], [13.8, 39.3, 2], [14.6, 34.7, 6], [15.3, 33.5, 2], [15.6, 28.6, 2], [15.8, 37.7, 2], [16.8, 39.9, 2], [17.1, 33.0, 2], [18.0, 32.3, 4], [19.2, 28.6, 2], [21.1, 38.4, 2], [23.0, 38.7, 2], [25.8, 37.1, 2], [26.7, 36.9, 2], [27.8, 41.1, 2], [34.0, 69.6, 2], [34.2, 56.8, 2], [35.3, 58.4, 2], [306.2, 436.0, 10], [424.8, 601.9, 2], [557.8, 794.5, 4]], "BEB_cross_section_Å²": {"10 eV": 0.421, "12 eV": 1.06, "15 eV": 2.76, "20 eV": 7.11, "30 eV": 14.0, "50 eV": 20.0, "70 eV": 21.5, "100 eV": 21.2, "200 eV": 17.1, "500 eV": 10.1, "1000 eV": 6.17}, "its_peak": {"eV": 78, "Å²": 21.6}, "BEB_rate_coefficient_for_Maxwellian_electrons_m³_per_s": {"kT = 2 eV": {"value": 6.2e-16, "with_the_methods'_highest_and_lowest_ionisation_energies": [6.2e-16, 7.5e-16]}, "kT = 3 eV": {"value": 4.4e-15, "with_the_methods'_highest_and_lowest_ionisation_energies": [4.4e-15, 4.8e-15]}, "kT = 5 eV": {"value": 2.7e-14, "with_the_methods'_highest_and_lowest_ionisation_energies": [2.7e-14, 2.8e-14]}, "kT = 10 eV": {"value": 1.4e-13, "with_the_methods'_highest_and_lowest_ionisation_energies": [1.4e-13, 1.5e-13]}}, "on_G₀W₀'s_levels": {"G₀W₀_levels_[binding_eV,kinetic_eV,electrons,make-up]": [[8.4, 32.5, 2, "31% O 2p, 31% Sn 5s"], [9.3, 55.2, 2, "71% O 2p"], [9.8, 55.9, 2, "58% O 2p"], [10.4, 55.1, 2, "76% O 2p"], [10.9, 45.9, 2, "43% O 2p, 22% N 2p"], [12.2, 40.2, 2, "34% C 2p, 32% O 2p"], [12.6, 39.1, 4, "40% C 2p, 26% H 1s"], [13.5, 32.8, 2, "54% C 2p, 31% H 1s"], [13.5, 39.0, 2, "42% C 2p, 26% O 2p"], [13.8, 32.5, 2, "55% C 2p, 35% H 1s"], [14.3, 33.0, 2, "58% C 2p, 27% H 1s"], [14.6, 34.1, 4, "50% C 2p, 29% H 1s"], [15.4, 37.9, 2, "34% O 2p, 29% C 2p"], [15.7, 32.5, 2, "46% C 2p"], [16.6, 33.0, 4, "48% C 2p"], [17.4, 28.5, 2, "39% C 2p, 24% N 2p"], [18.9, 39.0, 2, "29% C 2p, 26% H 1s"], [20.5, 39.5, 2, "32% H 1s, 29% C 2s"], [22.7, 38.1, 2, "45% C 2s, 26% H 1s"], [23.7, 38.1, 2, "46% C 2s, 30% H 1s"], [24.1, 42.8, 2, "47% C 2s"], [28.9, 61.6, 2, "39% O 2s"], [28.9, 71.9, 2, "74% O 2s"], [29.8, 51.4, 2, "26% N 2s, 25% C 2s"], [280.2, 435.5, 10, "99% C 1s", "DFT's"], [393.6, 601.4, 2, "100% N 1s", "DFT's"], [521.4, 793.9, 4, "100% O 1s", "DFT's"]], "BEB_cross_section_Å²": {"10 eV": 0.406, "12 eV": 1.46, "15 eV": 3.9, "20 eV": 9.22, "30 eV": 17.0, "50 eV": 23.4, "70 eV": 24.9, "100 eV": 24.3, "200 eV": 19.3, "500 eV": 11.4, "1000 eV": 6.9}, "its_peak": {"eV": 74, "Å²": 24.9}, "BEB_rate_coefficient_for_Maxwellian_electrons_m³_per_s": {"kT = 2 eV": 7.9e-16, "kT = 3 eV": 5.7e-15, "kT = 5 eV": 3.5e-14, "kT = 10 eV": 1.7e-13}, "agreement": "Its first level, at 8.43 eV, is 2% above ωB97M-V's vertical ionisation energy. Its peak is 15% above that on Hartree–Fock's levels, and its rate at kT = 3 eV is 30% above theirs."}, "in_ωB97M-V": {"dipole_moment_D": 3.94, "mean_polarisability_Å³": 17.8}, "atoms_in_ωB97X-D3(BJ)_Å": "Sn 0.000 0.000 0.000; O 1.925 0.596 -0.190; H 2.068 1.516 0.057; O -0.018 -1.234 -1.590; C 0.842 -2.343 -1.645; C 1.714 -2.295 -2.897; C 1.729 -2.416 -0.389; N 0.977 -2.006 0.815; C -0.085 -2.960 1.155; C 1.878 -1.782 1.951; H 0.225 -3.266 -1.692; H 1.077 -2.280 -3.794; H 2.383 -3.170 -2.957; H 2.323 -1.378 -2.888; H 2.141 -3.434 -0.252; H 2.560 -1.705 -0.492; H -0.630 -2.601 2.040; H 0.334 -3.960 1.373; H -0.791 -3.041 0.317; H 1.296 -1.430 2.817; H 2.404 -2.712 2.232; H 2.608 -1.011 1.673", "run_times": ["ωB97X-D3(BJ) relaxations of a neutral species, with its vibrations, and its single points in four functionals and with spin–orbit coupling, and its ions at that structure, its Hartree–Fock orbitals and its dipole in small fields, in PySCF (22 atoms): 1,803 s on 8 vCPUs (Intel Xeon).", "ωB97X-D3(BJ) single points of a neutral and its cation, with the neutral's Hartree–Fock orbitals and G0W0 levels, in PySCF (22 atoms): 266 s on 8 vCPUs (AMD EPYC)."]}